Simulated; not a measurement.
{"formula": "CuAg7Zn4", "space_group": "P-1", "property": "Bader charges", "method": {"name": "r²SCAN, with Bader's analysis of the density", "program": "our DFT code", "known_error": "In our tests on over 100 crystals, our DFT code's and VASP's mean charges of an element differed by 0.01 e in the median, and by about 0.3 e at most, in perchlorates, where our DFT code's match a calculation with all the electrons."}, "notes": ["Sites are numbered by element in the order of the structure's list, and are given only where an element's atoms differ by 0.05 e or more.", "A Bader charge is not an oxidation state: in a salt it's usually smaller, and in an alloy it also counts how the atoms share the space.", "Our own script averages the atoms' charges, and gives any maximum of the density on a bond between two like atoms of a non-metal or metalloid to those atoms.", "Electrons between the atoms, as in an electride, count as an atom's unless the density has a maximum there."], "caution": "The crystal's structure or ground state is in some doubt; see the notes after the results.", "structure": {"cell": {"a": 5.042, "b": 5.501, "c": 7.126, "alpha": 73.23, "beta": 95.17, "gamma": 94.71}, "sites": [["Cu", "1a", 0, 0, 0], ["Ag", "1c", 0, 0.5, 0], ["Ag", "2i", 0.173, 0.9139, 0.6722], ["Ag", "2i", 0.3612, 0.3555, 0.3604], ["Ag", "2i", 0.4789, 0.2516, -0.0137], ["Zn", "2i", 0.1315, 0.4078, 0.6735], ["Zn", "2i", 0.3119, 0.873, 0.3151]], "relaxed_in": "r²SCAN", "starting_structure": "a calculated one from the Alexandria database"}, "values": {"mean_charges_e": {"Cu": 0.01, "Ag": -0.14, "Zn": 0.25}, "charges_of_unlike_sites_e": {"Ag1": -0.09, "Ag2": -0.16, "Ag3": -0.19, "Ag4": -0.11}, "mean_basin_volumes_Å3": {"Cu": 13.2, "Ag": 17.3, "Zn": 13.4}}, "ground_state": {"method": "r²SCAN", "program": "our DFT code", "energy_above_hull_meV_per_atom": 42, "magnetic_order": "none"}, "notes_on_the_results": {"notes": ["The remaining notes are on the crystal's structure and ground state.", "The crystal's relaxation moved far from the starting structure."]}, "run_times": {"this_property": ["Our DFT code, r²SCAN single point with Bader charges (12 atoms, 480 k-points): 28 s on 16 vCPUs (AMD EPYC)."]}}